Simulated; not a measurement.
{"formula": "CsLaS2", "space_group": "R-3m", "property": "electric field gradients and quadrupole couplings", "method": {"name": "r²SCAN+rVV10", "program": "dft", "known_error": "In our tests on 74 crystals, 83 quadrupole couplings of various elements lay typically 10% from the measured ones, and within 25% four times in five, though small ones can be far off."}, "notes": ["The gradients are for atoms at rest. Vzz is the tensor's principal value of largest size. A coupling is the size of eQVzz/h, for the isotope's tabulated quadrupole moment Q (Stone, IAEA, INDC(NDS)-0833, 2021).", "The remaining notes are on the crystal's structure and ground state.", "The gap in r²SCAN+rVV10 is typically 20 to 30% too narrow, by our tests."], "values": {"sites": {"Cs": {"Vzz_1e21_V_per_m2": -13.5, "asymmetry": 0.0, "isotope": "133Cs", "quadrupole_coupling_size_MHz": 1.12, "highest_NQR_line_MHz": 0.241}, "La": {"Vzz_1e21_V_per_m2": 6.6, "asymmetry": 0.0, "Vzz_axis": "along c", "isotope": "139La", "quadrupole_coupling_size_MHz": 32.9, "highest_NQR_line_MHz": 7.04}, "S": {"Vzz_1e21_V_per_m2": 0.26, "asymmetry": 0.0, "isotope": "33S", "quadrupole_coupling_size_MHz": 0.432, "highest_NQR_line_MHz": 0.216}}}, "structure": {"cell": {"a": 4.31, "c": 24.087}, "sites": [["Cs", "3a", 0, 0, 0], ["La", "3b", 0, 0, 0.5], ["S", "6c", 0, 0, 0.2298]], "relaxed_in": "r²SCAN+rVV10", "starting_structure": "a calculated one from the Materials Project"}, "ground_state": {"method": "r²SCAN+rVV10", "program": "dft", "energy_above_hull_meV_per_atom": 0, "magnetic_order": "none"}, "run_times": {"this_property": ["r²SCAN+rVV10 single point with electric field gradients (4 atoms, 338 k-points): 7 s on 4 vCPUs (AMD EPYC)."]}}